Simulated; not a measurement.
{"series": "A metal's adatom takes a ligand from the terrace and desorbs (the metal and its face: Nb on Nb(110); the element that it takes: Cl; the atoms of that element that it already has: 2; the atoms of that element on the cell's terrace: 6)", "what_changes": "its other ligands, which are O atoms", "about": "These values are gathered from the members' own records, and the series may have further members that aren't given here. A pair of members is compared in the methods that have both. The methods disagree on it if two put it in opposite orders, each by more than any stated margin, and it's otherwise too close to tell if one is within that margin. Signs are counted likewise. A percentage is null where the mean size is within the margin. Agreement between methods doesn't show that they're right.", "quantities": [{"quantity": "the barrier to the ligand's uptake, from the lowest earlier minimum, in eV", "methods_and_checks": ["Plane-wave PAW DFT on slabs in the DFT code, with no zero-point terms. A learned potential proposed the structures, r²SCAN+rVV10 converged them, and any other method is a single point on those. This sort of step hasn't been checked against measurements. In a related check of 14 measured bonds of H, O, Cl and I atoms to metals, r²SCAN+rVV10 overbound by a mean 12% (28% in the four with a halogen), where RPBE erred by 5%. RPBE has no dispersion term, so can put a state that dispersion binds, as it does a large adsorbed molecule, far too high. The methods' agreement is therefore also counted without it. Each member's path starts from just one arrangement. So a difference of several tenths of an eV, or as much as a barrier itself, may only reflect the side from which the ligand comes, or a missed path."], "members": [{"member": "0", "note": "Its own record lists a doubt. One of its adsorbed product's ligands still sits in a hollow of the terrace. The barrier's saddle is that of the approach across the terrace, with the new bond's atoms still 4.2 Å apart. The new bond forms over another saddle than the barrier's, which r²SCAN+rVV10 puts at +0.23 eV from the surface before the step.", "r²SCAN+rVV10": 0.27, "rev-vdW-DF2": 0.27, "RPBE": 0.29}, {"member": "1", "note": "Its own record lists a doubt. Its saddle is very loose, or another motion's. It counts from a form of the surface 0.12 eV below the prepared one. One of its adsorbed product's ligands still sits in a hollow of the terrace. At the barrier's saddle another adsorbed Cl moves most. The new bond forms over another saddle than the barrier's, which r²SCAN+rVV10 puts at +0.50 eV from the surface before the step.", "r²SCAN+rVV10": 0.54, "rev-vdW-DF2": 0.44, "RPBE": 0.4}], "agreement": {"margin": 0.03, "all methods but RPBE": {"on_each_member's_sign": {"agree": 2, "disagree": 0}, "on_each_pair's_order": {"agree": 1, "disagree": 0}}, "all methods": {"on_each_member's_sign": {"agree": 2, "disagree": 0}, "on_each_pair's_order": {"agree": 1, "disagree": 0}}, "rev-vdW-DF2 against r²SCAN+rVV10": {"on_each_member's_sign": {"agree": 2, "disagree": 0}, "on_each_pair's_order": {"agree": 1, "disagree": 0}, "mean_difference": -0.05, "mean_absolute_difference_as_percent_of_the_mean_size": 12.3, "mean_absolute_difference_in_changes_between_members_as_percent_of_their_mean_size": 37.0}, "RPBE against r²SCAN+rVV10": {"on_each_member's_sign": {"agree": 2, "disagree": 0}, "on_each_pair's_order": {"agree": 1, "disagree": 0}, "mean_difference": -0.06, "mean_absolute_difference_as_percent_of_the_mean_size": 19.8, "mean_absolute_difference_in_changes_between_members_as_percent_of_their_mean_size": 59.3}}}, {"quantity": "the reaction energy of the ligand's uptake, to the lowest adsorbed product found, in eV", "methods_and_checks": ["Plane-wave PAW DFT on slabs in the DFT code, with no zero-point terms. A learned potential proposed the structures, r²SCAN+rVV10 converged them, and any other method is a single point on those. This sort of step hasn't been checked against measurements. In a related check of 14 measured bonds of H, O, Cl and I atoms to metals, r²SCAN+rVV10 overbound by a mean 12% (28% in the four with a halogen), where RPBE erred by 5%. RPBE has no dispersion term, so can put a state that dispersion binds, as it does a large adsorbed molecule, far too high. The methods' agreement is therefore also counted without it."], "members": [{"member": "0", "note": "Its own record lists a doubt. One of its adsorbed product's ligands still sits in a hollow of the terrace.", "r²SCAN+rVV10": 0.12, "rev-vdW-DF2": 0.12, "RPBE": 0.15}, {"member": "1", "note": "Its own record lists a doubt. It counts from a form of the surface 0.12 eV below the prepared one. One of its adsorbed product's ligands still sits in a hollow of the terrace.", "r²SCAN+rVV10": -0.07, "rev-vdW-DF2": -0.06, "RPBE": 0.03}], "agreement": {"margin": 0.03, "all methods but RPBE": {"on_each_member's_sign": {"agree": 2, "disagree": 0}, "on_each_pair's_order": {"agree": 1, "disagree": 0}}, "all methods": {"on_each_member's_sign": {"agree": 1, "disagree": 0, "too_close_to_tell": 1}, "on_each_pair's_order": {"agree": 1, "disagree": 0}}, "rev-vdW-DF2 against r²SCAN+rVV10": {"on_each_member's_sign": {"agree": 2, "disagree": 0}, "on_each_pair's_order": {"agree": 1, "disagree": 0}, "mean_difference": 0.005, "mean_absolute_difference_as_percent_of_the_mean_size": 5.3, "mean_absolute_difference_in_changes_between_members_as_percent_of_their_mean_size": 5.3}, "RPBE against r²SCAN+rVV10": {"on_each_member's_sign": {"agree": 1, "disagree": 0, "too_close_to_tell": 1}, "on_each_pair's_order": {"agree": 1, "disagree": 0}, "mean_difference": 0.065, "mean_absolute_difference_as_percent_of_the_mean_size": 68.4, "mean_absolute_difference_in_changes_between_members_as_percent_of_their_mean_size": 36.8}}}, {"quantity": "the desorption energy of the lowest adsorbed product found, in eV", "methods_and_checks": ["Plane-wave PAW DFT on slabs in the DFT code, with no zero-point terms. A learned potential proposed the structures, r²SCAN+rVV10 converged them, and any other method is a single point on those. This sort of step hasn't been checked against measurements. In a related check of 14 measured bonds of H, O, Cl and I atoms to metals, r²SCAN+rVV10 overbound by a mean 12% (28% in the four with a halogen), where RPBE erred by 5%. RPBE has no dispersion term, so can put a state that dispersion binds, as it does a large adsorbed molecule, far too high. The methods' agreement is therefore also counted without it."], "members": [{"member": "0", "note": "Its own record lists a doubt. One of its adsorbed product's ligands still sits in a hollow of the terrace.", "r²SCAN+rVV10": 5.17, "rev-vdW-DF2": 4.84, "RPBE": 2.7}, {"member": "1", "note": "Its own record lists a doubt. One of its adsorbed product's ligands still sits in a hollow of the terrace.", "r²SCAN+rVV10": 5.14, "rev-vdW-DF2": 4.41, "RPBE": 2.06}], "agreement": {"margin": 0.03, "all methods but RPBE": {"on_each_member's_sign": {"agree": 2, "disagree": 0}, "on_each_pair's_order": {"agree": 0, "disagree": 0, "too_close_to_tell": 1}}, "all methods": {"on_each_member's_sign": {"agree": 2, "disagree": 0}, "on_each_pair's_order": {"agree": 0, "disagree": 0, "too_close_to_tell": 1}}, "rev-vdW-DF2 against r²SCAN+rVV10": {"on_each_member's_sign": {"agree": 2, "disagree": 0}, "on_each_pair's_order": {"agree": 0, "disagree": 0, "too_close_to_tell": 1}, "mean_difference": -0.53, "mean_absolute_difference_as_percent_of_the_mean_size": 10.3, "mean_absolute_difference_in_changes_between_members_as_percent_of_their_mean_size": 1333.3}, "RPBE against r²SCAN+rVV10": {"on_each_member's_sign": {"agree": 2, "disagree": 0}, "on_each_pair's_order": {"agree": 0, "disagree": 0, "too_close_to_tell": 1}, "mean_difference": -2.77, "mean_absolute_difference_as_percent_of_the_mean_size": 53.8, "mean_absolute_difference_in_changes_between_members_as_percent_of_their_mean_size": 2033.3}}}, {"quantity": "the reaction energy, to the product in the gas, in eV", "methods_and_checks": ["Plane-wave PAW DFT on slabs in the DFT code, with no zero-point terms. A learned potential proposed the structures, r²SCAN+rVV10 converged them, and any other method is a single point on those. This sort of step hasn't been checked against measurements. In a related check of 14 measured bonds of H, O, Cl and I atoms to metals, r²SCAN+rVV10 overbound by a mean 12% (28% in the four with a halogen), where RPBE erred by 5%. RPBE has no dispersion term, so can put a state that dispersion binds, as it does a large adsorbed molecule, far too high. The methods' agreement is therefore also counted without it."], "members": [{"member": "0", "note": "Its own record lists a doubt. One of its adsorbed product's ligands still sits in a hollow of the terrace.", "r²SCAN+rVV10": 5.29, "rev-vdW-DF2": 4.96, "RPBE": 2.85}, {"member": "1", "note": "Its own record lists a doubt. It counts from a form of the surface 0.12 eV below the prepared one. One of its adsorbed product's ligands still sits in a hollow of the terrace.", "r²SCAN+rVV10": 5.08, "rev-vdW-DF2": 4.36, "RPBE": 2.09}], "agreement": {"margin": 0.03, "all methods but RPBE": {"on_each_member's_sign": {"agree": 2, "disagree": 0}, "on_each_pair's_order": {"agree": 1, "disagree": 0}}, "all methods": {"on_each_member's_sign": {"agree": 2, "disagree": 0}, "on_each_pair's_order": {"agree": 1, "disagree": 0}}, "rev-vdW-DF2 against r²SCAN+rVV10": {"on_each_member's_sign": {"agree": 2, "disagree": 0}, "on_each_pair's_order": {"agree": 1, "disagree": 0}, "mean_difference": -0.525, "mean_absolute_difference_as_percent_of_the_mean_size": 10.1, "mean_absolute_difference_in_changes_between_members_as_percent_of_their_mean_size": 185.7}, "RPBE against r²SCAN+rVV10": {"on_each_member's_sign": {"agree": 2, "disagree": 0}, "on_each_pair's_order": {"agree": 1, "disagree": 0}, "mean_difference": -2.71, "mean_absolute_difference_as_percent_of_the_mean_size": 52.4, "mean_absolute_difference_in_changes_between_members_as_percent_of_their_mean_size": 261.9}}}]}